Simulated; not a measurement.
{"series": "Ions by the loss of Et from MHEt2, in the gas", "what_changes": "the central atom, M", "about": "These values are gathered from the members' own records, and the series may have further members that aren't given here. A pair of members is compared in the methods that have both. The methods disagree on it if two put it in opposite orders, each by more than any stated margin, and it's otherwise too close to tell if one is within that margin. Signs are counted likewise. A percentage is null where the mean size is within the margin. Agreement between methods doesn't show that they're right.", "quantities": [{"quantity": "the threshold at 0 K of dissociative attachment, with the electron on what is lost, in eV", "methods_and_checks": ["A threshold is the least energy that an electron has to bring for the parts at rest, with no barrier or resonance calculated, and a negative one means that the step gives out energy. Single points in PySCF, in a triple-zeta basis with diffuse functions (quadruple zeta for CCSD(T)), on ωB97X-D3(BJ) structures, with a shared spin–orbit shift and, unless the value is vertical, zero-point energy. A member may never have been made. Each ion has the lowest form that any start reached. Other isomers weren't searched for, and may lie lower. Thresholds of attachment aren't checked against measurements."], "members": [{"member": "e⁻ + ScHEt2 → ScHEt + C2H5⁻", "note": "ScHEt2 has 2 further Sc–C contacts at a bonding distance (2.55 Å) and 2 further Sc–H contacts at a bonding distance (2.23 Å). ScHEt has 1 further Sc–C contact at a bonding distance (2.48 Å).", "ωB97M-V": 3.11, "PBE0-D3(BJ)": 3.15, "r²SCAN-D4": 3.13, "B2GP-PLYP-D3(BJ)": 3.21, "CCSD(T)": 3.25}, {"member": "e⁻ + YHEt2 → YHEt + C2H5⁻", "note": "YHEt2 has 2 further Y–C contacts at a bonding distance (2.70 Å) and 2 further Y–H contacts at a bonding distance (2.35, 2.36 Å).", "ωB97M-V": 3.15, "PBE0-D3(BJ)": 3.1, "r²SCAN-D4": 3.08, "B2GP-PLYP-D3(BJ)": 3.12, "CCSD(T)": 3.11}, {"member": "e⁻ + LaHEt2 → LaHEt + C2H5⁻", "note": "LaHEt2 has 2 further La–C contacts at a bonding distance (2.90 Å) and 2 further La–H contacts at a bonding distance (2.46 Å). LaHEt has 1 further La–C contact at a bonding distance (2.86 Å) and 1 further La–H contact at a bonding distance (2.51 Å).", "ωB97M-V": 3.0, "PBE0-D3(BJ)": 2.98, "r²SCAN-D4": 2.9, "B2GP-PLYP-D3(BJ)": 3.0, "CCSD(T)": 2.9}, {"member": "e⁻ + BHEt2 → BHEt + C2H5⁻", "ωB97M-V": 4.59, "PBE0-D3(BJ)": 4.54, "r²SCAN-D4": 4.38, "B2GP-PLYP-D3(BJ)": 4.52, "CCSD(T)": 4.5}, {"member": "e⁻ + AlHEt2 → AlHEt + C2H5⁻", "ωB97M-V": 3.57, "PBE0-D3(BJ)": 3.46, "r²SCAN-D4": 3.38, "B2GP-PLYP-D3(BJ)": 3.51, "CCSD(T)": 3.49}, {"member": "e⁻ + GaHEt2 → GaHEt + C2H5⁻", "ωB97M-V": 3.22, "PBE0-D3(BJ)": 3.25, "r²SCAN-D4": 3.16, "B2GP-PLYP-D3(BJ)": 3.29, "CCSD(T)": 3.27}, {"member": "e⁻ + InHEt2 → InHEt + C2H5⁻", "ωB97M-V": 2.72, "PBE0-D3(BJ)": 2.72, "r²SCAN-D4": 2.6, "B2GP-PLYP-D3(BJ)": 2.75, "CCSD(T)": 2.72}, {"member": "e⁻ + SiHEt2 → SiHEt + C2H5⁻", "ωB97M-V": 2.68, "PBE0-D3(BJ)": 3.03, "r²SCAN-D4": 3.05, "B2GP-PLYP-D3(BJ)": 2.95, "CCSD(T)": 2.8}, {"member": "e⁻ + GeHEt2 → GeHEt + C2H5⁻", "ωB97M-V": 2.14, "PBE0-D3(BJ)": 2.39, "r²SCAN-D4": 2.39, "B2GP-PLYP-D3(BJ)": 2.31, "CCSD(T)": 2.22}, {"member": "e⁻ + SnHEt2 → SnHEt + C2H5⁻", "ωB97M-V": 1.78, "PBE0-D3(BJ)": 1.93, "r²SCAN-D4": 1.92, "B2GP-PLYP-D3(BJ)": 1.83, "CCSD(T)": 1.78}], "agreement": {"margin": 0.05, "all methods": {"on_each_member's_sign": {"agree": 10, "disagree": 0}, "on_each_pair's_order": {"agree": 40, "disagree": 1, "too_close_to_tell": 4}}, "PBE0-D3(BJ) against ωB97M-V": {"on_each_member's_sign": {"agree": 10, "disagree": 0}, "on_each_pair's_order": {"agree": 42, "disagree": 0, "too_close_to_tell": 3}, "mean_difference": 0.059, "mean_absolute_difference_as_percent_of_the_mean_size": 3.5, "mean_absolute_difference_in_changes_between_members_as_percent_of_their_mean_size": 18.9}, "r²SCAN-D4 against ωB97M-V": {"on_each_member's_sign": {"agree": 10, "disagree": 0}, "on_each_pair's_order": {"agree": 40, "disagree": 1, "too_close_to_tell": 4}, "mean_difference": 0.003, "mean_absolute_difference_as_percent_of_the_mean_size": 5.1, "mean_absolute_difference_in_changes_between_members_as_percent_of_their_mean_size": 25.3}, "B2GP-PLYP-D3(BJ) against ωB97M-V": {"on_each_member's_sign": {"agree": 10, "disagree": 0}, "on_each_pair's_order": {"agree": 42, "disagree": 0, "too_close_to_tell": 3}, "mean_difference": 0.053, "mean_absolute_difference_as_percent_of_the_mean_size": 2.8, "mean_absolute_difference_in_changes_between_members_as_percent_of_their_mean_size": 14.1}, "CCSD(T) against ωB97M-V": {"on_each_member's_sign": {"agree": 10, "disagree": 0}, "on_each_pair's_order": {"agree": 42, "disagree": 0, "too_close_to_tell": 3}, "mean_difference": 0.008, "mean_absolute_difference_as_percent_of_the_mean_size": 2.3, "mean_absolute_difference_in_changes_between_members_as_percent_of_their_mean_size": 11.9}}}, {"quantity": "the threshold at 0 K of dissociative ionisation, in eV", "methods_and_checks": ["A threshold is the least energy that an electron has to bring for the parts at rest, with no barrier or resonance calculated, and a negative one means that the step gives out energy. Single points in PySCF, in a triple-zeta basis with diffuse functions (quadruple zeta for CCSD(T)), on ωB97X-D3(BJ) structures, with a shared spin–orbit shift and, unless the value is vertical, zero-point energy. A member may never have been made. Each ion has the lowest form that any start reached. Other isomers weren't searched for, and may lie lower. The check that follows covers only the members that are marked as within it. On 16 measured thresholds of dissociative ionisation (of halomethanes, three hydrides and three carbonyls), ωB97M-V is off by a mean of 0.25 eV (2.1%), which passes the limit of 3% that was set beforehand, as do its trends."], "members": [{"member": "e⁻ + ScHEt2 → ScHEt⁺ + C2H5 + 2 e⁻", "note": "ScHEt2 has 2 further Sc–C contacts at a bonding distance (2.55 Å) and 2 further Sc–H contacts at a bonding distance (2.23 Å).", "ωB97M-V": 8.72, "PBE0-D3(BJ)": 8.63, "r²SCAN-D4": 8.53, "B2GP-PLYP-D3(BJ)": 8.76, "CCSD(T)": 8.91}, {"member": "e⁻ + YHEt2 → YHEt⁺ (rearranged) + C2H5 + 2 e⁻", "note": "YHEt2 has 2 further Y–C contacts at a bonding distance (2.70 Å) and 2 further Y–H contacts at a bonding distance (2.35, 2.36 Å). YHEt⁺ has 1 new Y–C contact at a bonding distance (2.47 Å) and 2 new Y–H contacts at a bonding distance (2.48, 2.49 Å). So this value isn't comparable with an intact ion's.", "ωB97M-V": 8.36, "PBE0-D3(BJ)": 8.25, "r²SCAN-D4": 8.14, "B2GP-PLYP-D3(BJ)": 8.34, "CCSD(T)": 8.42}, {"member": "e⁻ + LaHEt2 → LaHEt⁺ + C2H5 + 2 e⁻", "note": "LaHEt2 has 2 further La–C contacts at a bonding distance (2.90 Å) and 2 further La–H contacts at a bonding distance (2.46 Å).", "ωB97M-V": 7.76, "PBE0-D3(BJ)": 7.68, "r²SCAN-D4": 7.58, "B2GP-PLYP-D3(BJ)": 7.75, "CCSD(T)": 7.76}, {"member": "e⁻ + BHEt2 → BHEt⁺ + C2H5 + 2 e⁻", "ωB97M-V": 11.07, "PBE0-D3(BJ)": 11.08, "r²SCAN-D4": 10.93, "B2GP-PLYP-D3(BJ)": 10.99, "CCSD(T)": 11.14}, {"member": "e⁻ + AlHEt2 → AlHEt⁺ + C2H5 + 2 e⁻", "ωB97M-V": 9.71, "PBE0-D3(BJ)": 9.66, "r²SCAN-D4": 9.6, "B2GP-PLYP-D3(BJ)": 9.64, "CCSD(T)": 9.79}, {"member": "e⁻ + GaHEt2 → GaHEt⁺ + C2H5 + 2 e⁻", "ωB97M-V": 9.27, "PBE0-D3(BJ)": 9.19, "r²SCAN-D4": 9.15, "B2GP-PLYP-D3(BJ)": 9.23, "CCSD(T)": 9.39}, {"member": "e⁻ + InHEt2 → InHEt⁺ + C2H5 + 2 e⁻", "ωB97M-V": 8.6, "PBE0-D3(BJ)": 8.45, "r²SCAN-D4": 8.37, "B2GP-PLYP-D3(BJ)": 8.5, "CCSD(T)": 8.64}, {"member": "e⁻ + SiHEt2 → SiHEt⁺ + C2H5 + 2 e⁻", "ωB97M-V": 10.5, "PBE0-D3(BJ)": 10.52, "r²SCAN-D4": 10.4, "B2GP-PLYP-D3(BJ)": 10.55, "CCSD(T)": 10.68}, {"member": "e⁻ + GeHEt2 → GeHEt⁺ + C2H5 + 2 e⁻", "ωB97M-V": 10.06, "PBE0-D3(BJ)": 10.06, "r²SCAN-D4": 9.99, "B2GP-PLYP-D3(BJ)": 10.09, "CCSD(T)": 10.26}, {"member": "e⁻ + SnHEt2 → SnHEt⁺ + C2H5 + 2 e⁻", "ωB97M-V": 9.38, "PBE0-D3(BJ)": 9.29, "r²SCAN-D4": 9.2, "B2GP-PLYP-D3(BJ)": 9.33, "CCSD(T)": 9.5}], "agreement": {"margin": 0.05, "all methods": {"on_each_member's_sign": {"agree": 10, "disagree": 0}, "on_each_pair's_order": {"agree": 44, "disagree": 0, "too_close_to_tell": 1}}, "PBE0-D3(BJ) against ωB97M-V": {"on_each_member's_sign": {"agree": 10, "disagree": 0}, "on_each_pair's_order": {"agree": 45, "disagree": 0}, "mean_difference": -0.062, "mean_absolute_difference_as_percent_of_the_mean_size": 0.7, "mean_absolute_difference_in_changes_between_members_as_percent_of_their_mean_size": 5.3}, "r²SCAN-D4 against ωB97M-V": {"on_each_member's_sign": {"agree": 10, "disagree": 0}, "on_each_pair's_order": {"agree": 44, "disagree": 0, "too_close_to_tell": 1}, "mean_difference": -0.154, "mean_absolute_difference_as_percent_of_the_mean_size": 1.6, "mean_absolute_difference_in_changes_between_members_as_percent_of_their_mean_size": 5.3}, "B2GP-PLYP-D3(BJ) against ωB97M-V": {"on_each_member's_sign": {"agree": 10, "disagree": 0}, "on_each_pair's_order": {"agree": 45, "disagree": 0}, "mean_difference": -0.025, "mean_absolute_difference_as_percent_of_the_mean_size": 0.5, "mean_absolute_difference_in_changes_between_members_as_percent_of_their_mean_size": 5.1}, "CCSD(T) against ωB97M-V": {"on_each_member's_sign": {"agree": 10, "disagree": 0}, "on_each_pair's_order": {"agree": 45, "disagree": 0}, "mean_difference": 0.106, "mean_absolute_difference_as_percent_of_the_mean_size": 1.1, "mean_absolute_difference_in_changes_between_members_as_percent_of_their_mean_size": 6.6}}}, {"quantity": "the threshold at 0 K of dissociative attachment, with the electron on what remains, in eV", "methods_and_checks": ["A threshold is the least energy that an electron has to bring for the parts at rest, with no barrier or resonance calculated, and a negative one means that the step gives out energy. Single points in PySCF, in a triple-zeta basis with diffuse functions (quadruple zeta for CCSD(T)), on ωB97X-D3(BJ) structures, with a shared spin–orbit shift and, unless the value is vertical, zero-point energy. A member may never have been made. Each ion has the lowest form that any start reached. Other isomers weren't searched for, and may lie lower. Thresholds of attachment aren't checked against measurements."], "members": [{"member": "e⁻ + ScHEt2 → ScHEt⁻ + C2H5", "note": "ScHEt2 has 2 further Sc–C contacts at a bonding distance (2.55 Å) and 2 further Sc–H contacts at a bonding distance (2.23 Å). In ωB97M-V, ScHEt⁻ is a mixture of spins (⟨S²⟩ is 0.17, against 0.00 for a pure singlet), and no energy is corrected for that.", "ωB97M-V": 2.21, "PBE0-D3(BJ)": 2.07, "r²SCAN-D4": 2.0, "B2GP-PLYP-D3(BJ)": 2.27, "CCSD(T)": 2.21}, {"member": "e⁻ + YHEt2 → YHEt⁻ + C2H5", "note": "YHEt2 has 2 further Y–C contacts at a bonding distance (2.70 Å) and 2 further Y–H contacts at a bonding distance (2.35, 2.36 Å).", "ωB97M-V": 2.04, "PBE0-D3(BJ)": 1.93, "r²SCAN-D4": 1.94, "B2GP-PLYP-D3(BJ)": 1.91, "CCSD(T)": 1.77}, {"member": "e⁻ + LaHEt2 → LaHEt⁻ (rearranged) + C2H5", "note": "LaHEt2 has 2 further La–C contacts at a bonding distance (2.90 Å) and 2 further La–H contacts at a bonding distance (2.46 Å). LaHEt⁻ has 1 stretched or broken La–H bond (3.71 Å). So this value isn't comparable with an intact ion's. In the reference determinant of CCSD(T), LaHEt⁻ is a mixture of spins (⟨S²⟩ is 0.40, against 0.00 for a pure singlet), which makes CCSD(T) less sure.", "ωB97M-V": 2.1, "PBE0-D3(BJ)": 1.99, "r²SCAN-D4": 1.98, "B2GP-PLYP-D3(BJ)": 1.97, "CCSD(T)": 1.85}, {"member": "e⁻ + BHEt2 → BHEt⁻ + C2H5", "note": "The methods disagree on the spin of BHEt⁻: the triplet is lower in r²SCAN-D4, by up to 0.13 eV. The relaxed BHEt⁻ is taken as the singlet in every method.", "ωB97M-V": 4.15, "PBE0-D3(BJ)": 4.13, "r²SCAN-D4": 3.96, "B2GP-PLYP-D3(BJ)": 4.15, "CCSD(T)": 4.05}, {"member": "e⁻ + AlHEt2 → AlHEt⁻ + C2H5", "ωB97M-V": 2.29, "PBE0-D3(BJ)": 2.17, "r²SCAN-D4": 2.09, "B2GP-PLYP-D3(BJ)": 2.29, "CCSD(T)": 2.21}, {"member": "e⁻ + GaHEt2 → GaHEt⁻ + C2H5", "ωB97M-V": 1.9, "PBE0-D3(BJ)": 1.87, "r²SCAN-D4": 1.73, "B2GP-PLYP-D3(BJ)": 1.95, "CCSD(T)": 1.93}, {"member": "e⁻ + InHEt2 → InHEt⁻ + C2H5", "ωB97M-V": 1.19, "PBE0-D3(BJ)": 1.11, "r²SCAN-D4": 0.93, "B2GP-PLYP-D3(BJ)": 1.15, "CCSD(T)": 1.15}, {"member": "e⁻ + SiHEt2 → SiHEt⁻ + C2H5", "ωB97M-V": 1.77, "PBE0-D3(BJ)": 1.76, "r²SCAN-D4": 1.61, "B2GP-PLYP-D3(BJ)": 1.83, "CCSD(T)": 1.75}, {"member": "e⁻ + GeHEt2 → GeHEt⁻ + C2H5", "ωB97M-V": 1.14, "PBE0-D3(BJ)": 1.12, "r²SCAN-D4": 0.94, "B2GP-PLYP-D3(BJ)": 1.19, "CCSD(T)": 1.16}, {"member": "e⁻ + SnHEt2 → SnHEt⁻ + C2H5", "ωB97M-V": 0.58, "PBE0-D3(BJ)": 0.51, "r²SCAN-D4": 0.33, "B2GP-PLYP-D3(BJ)": 0.55, "CCSD(T)": 0.55}], "agreement": {"margin": 0.05, "all methods": {"on_each_member's_sign": {"agree": 10, "disagree": 0}, "on_each_pair's_order": {"agree": 38, "disagree": 2, "too_close_to_tell": 5}}, "PBE0-D3(BJ) against ωB97M-V": {"on_each_member's_sign": {"agree": 10, "disagree": 0}, "on_each_pair's_order": {"agree": 44, "disagree": 0, "too_close_to_tell": 1}, "mean_difference": -0.071, "mean_absolute_difference_as_percent_of_the_mean_size": 3.7, "mean_absolute_difference_in_changes_between_members_as_percent_of_their_mean_size": 5.5}, "r²SCAN-D4 against ωB97M-V": {"on_each_member's_sign": {"agree": 10, "disagree": 0}, "on_each_pair's_order": {"agree": 42, "disagree": 0, "too_close_to_tell": 3}, "mean_difference": -0.186, "mean_absolute_difference_as_percent_of_the_mean_size": 9.6, "mean_absolute_difference_in_changes_between_members_as_percent_of_their_mean_size": 5.8}, "B2GP-PLYP-D3(BJ) against ωB97M-V": {"on_each_member's_sign": {"agree": 10, "disagree": 0}, "on_each_pair's_order": {"agree": 41, "disagree": 0, "too_close_to_tell": 4}, "mean_difference": -0.011, "mean_absolute_difference_as_percent_of_the_mean_size": 2.8, "mean_absolute_difference_in_changes_between_members_as_percent_of_their_mean_size": 8.0}, "CCSD(T) against ωB97M-V": {"on_each_member's_sign": {"agree": 10, "disagree": 0}, "on_each_pair's_order": {"agree": 40, "disagree": 2, "too_close_to_tell": 3}, "mean_difference": -0.074, "mean_absolute_difference_as_percent_of_the_mean_size": 4.3, "mean_absolute_difference_in_changes_between_members_as_percent_of_their_mean_size": 11.4}}}]}